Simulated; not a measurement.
{"formula": "CuInTe2", "space_group": "I-42d", "property": "the gap and the moments in a hybrid functional", "method": {"name": "a hybrid functional, starting from the crystal as relaxed in r²SCAN+rVV10", "program": "dft", "settings": {"hybrid": "PBE0"}, "run_in": "PBE0", "as_run": ["The DFT code calculated the crystal as relaxed in r²SCAN+rVV10, with no atom moved, in PBE0, which has 25% exact exchange at every range, with the rest of exchange and correlation from PBE."], "in_general": "Bands and any moments are made self-consistent in the hybrid from the ground state's magnetic order, with atoms held and without spin–orbit coupling. The less a crystal screens, the more exact exchange it needs. In our tests against 125 nonmagnetic solids' measured gaps, HSE06 was mostly nearer where PBE0 gave under 5 eV, which averaged 0.5 too wide. PBE0 was nearer above. Beyond 6.5 eV both fell short. The DFT code gives the levels and the moments, and our own scripts find the band edges among them.", "caveats": ["Spin–orbit coupling, which is left out, may narrow this gap. In our tests on 257 tellurides, pooled over methods from PBE and r²SCAN to hybrids and G₀W₀, it took 0.2 eV off the gap in the median, and up to 0.6."]}, "notes": ["The DFT code calculated the crystal as relaxed in r²SCAN+rVV10, with no atom moved, in PBE0, which has 25% exact exchange at every range, with the rest of exchange and correlation from PBE."], "structure": {"cell": {"a": 6.199, "c": 12.415}, "sites": [["Cu", "4a", 0, 0, 0], ["In", "4b", 0, 0, 0.5], ["Te", "8d", 0.2156, 0.25, 0.125]], "relaxed_in": "r²SCAN+rVV10", "starting_structure": "a measured one from the Crystallography Open Database"}, "values": {"band_gap_by_PBE0_in_eV": 1.6}, "notes_on_the_results": {"notes": ["Band gap (PBE0): 1.60 eV, direct, at Γ. Spin–orbit coupling, which is left out, may narrow this gap. In our tests on 257 tellurides, pooled over methods from PBE and r²SCAN to hybrids and G₀W₀, it took 0.2 eV off the gap in the median, and up to 0.6. r²SCAN+rVV10's own gap is 0.46 eV, and direct."]}, "run_times": {"this_calculation": ["PBE0 single point (8 atoms, 75 k-points): 32 s on 16 vCPUs (AMD EPYC).", "PBE0 single point with band energies (8 atoms, 75 k-points, bands at 1 k-point): 2.2 min on 16 vCPUs (Intel Xeon).", "Together these used 44 vCPU-minutes."]}}